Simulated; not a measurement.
{"material": "amorphous Hf₆₀Al₁₆Zr₁₆Si₈ oxide", "nominal_atomic_percent": {"Al": 5.48, "Hf": 20.55, "O": 65.75, "Si": 2.74, "Zr": 5.48}, "how_its_cells_were_made": "The learned potential PET-MAD-S 1.6 cooled 6 melts of about 101 atoms (starting temperature 4200 to 4500 K) at 93 to 99 K/ps, with its pressure corrected to DFT's, to 45% of their starting temperature, and then to 300 K in a few ps. VASP, in r²SCAN+rVV10 without spin, then relaxed each glass's atoms and volume at 0 K. Springs kept the hot anions from pairing. So fast a quench leaves more disorder than a real glass has, and the composition may really crystallise or unmix.", "cell": "Number 1 of 6. One cell's values scatter about the glass's.", "atoms_in_the_cell": {"Al": 6, "Hf": 21, "O": 67, "Si": 3, "Zr": 5}, "structure": {"method": "A learned potential's quench, last relaxed in r²SCAN+rVV10 by our DFT code.", "cubic_cell_side_angstrom": 10.664, "positions_angstrom": {"Al": [[8.47, 3.44, 0.95], [7.3, 5.87, 10.01], [3.75, 9.77, 5.32], [6.28, 7.38, 4.83], [3.14, 7.77, 7.55], [4.9, 10.43, 8.32]], "Hf": [[2.02, 9.28, 9.81], [0.53, 4.01, 10.29], [4.11, 0.16, 2.18], [2.93, 1.74, 10.34], [5.81, 5.54, 7.43], [8.63, 9.19, 10.33], [3.44, 5.59, 9.86], [0.93, 9.02, 6.22], [9.36, 1.31, 5.38], [8.72, 3.91, 7.49], [3.86, 6.77, 2.53], [5.32, 3.71, 0.96], [10.15, 6.86, 8.19], [9.78, 7.2, 4.19], [2.05, 1.61, 4.55], [7.84, 1.48, 9.47], [0.58, 6.93, 0.72], [7.86, 0.79, 1.97], [10.05, 3.78, 3.42], [2.16, 3.61, 7.24], [7.65, 6.66, 2.17]], "O": [[5.81, 7.02, 2.98], [0.6, 8.72, 4.03], [1.38, 7.6, 7.87], [10.59, 8.34, 9.97], [0.35, 5.58, 4.09], [9.28, 0.08, 9.19], [5.63, 3.9, 2.9], [3.31, 2.5, 5.85], [1.38, 10.05, 7.94], [8.16, 2.87, 2.77], [6.22, 1.31, 8.39], [1.86, 4.92, 8.83], [6.92, 2.51, 0.47], [7.57, 7.43, 0.21], [9.32, 1.78, 0.8], [10.53, 1.69, 3.7], [5.71, 5.25, 9.58], [2.07, 10.47, 5.35], [4.82, 0.05, 6.53], [3.76, 1.25, 8.58], [2.53, 7.43, 10.5], [6.26, 2.04, 5.18], [7.87, 5.7, 8.32], [7.28, 10.64, 0.11], [2.07, 0.69, 2.65], [10.21, 10.48, 6.32], [4.29, 1.95, 1.33], [1.97, 5.12, 6.03], [8.46, 5.34, 3.59], [7.43, 4.98, 0.91], [4.14, 0.53, 4.17], [9.64, 7.23, 2.07], [1.7, 5.23, 0.64], [1.75, 7.09, 2.46], [10.29, 5.01, 7.38], [3.75, 3.59, 10.26], [8.95, 1.88, 7.47], [2.95, 8.28, 5.92], [3.28, 5.58, 3.9], [3.3, 8.9, 2.92], [6.73, 3.76, 6.95], [10.09, 7.56, 6.13], [1.55, 3.55, 3.81], [1.06, 0.41, 10.17], [6.55, 7.49, 6.71], [0.77, 2.15, 6.28], [4.12, 6.49, 8.08], [3.66, 9.12, 8.57], [6.1, 10.61, 2.59], [3.42, 10.41, 0.27], [1.11, 9.25, 1.38], [5.28, 8.86, 4.79], [8.94, 3.4, 5.3], [7.51, 9.91, 6.28], [4.4, 5.63, 1.07], [10.01, 4.22, 1.47], [6.06, 5.6, 5.27], [6.32, 9.35, 8.63], [1.31, 2.5, 0.8], [7.88, 7.79, 4.07], [9.29, 10.04, 1.51], [8.89, 3.39, 9.57], [1.23, 2.56, 8.85], [10.14, 5.85, 10.01], [8.19, 0.42, 4.01], [8.6, 8.29, 8.29], [4.24, 4.02, 7.57]], "Si": [[1.88, 5.01, 4.45], [7.26, 8.8, 7.44], [1.67, 8.69, 2.78]], "Zr": [[5.08, 2.27, 6.95], [0.39, 0.72, 1.43], [6.89, 3.88, 4.39], [6.3, 10.65, 4.77], [0.18, 0.92, 8.12]]}}, "density": {"method": "The volume that VASP's r²SCAN+rVV10 gave after the learned potential's quench.", "known_error": "It was 4% from the measured density (root mean square) in 45 oxide glasses and dense films.", "g_per_cm3": 7.56}, "thermal_conductivity": {"method": "Calculated by the harmonic theory of Allen and Feldman, in r²SCAN+rVV10 without spin, by our plane-wave PAW DFT code. That relaxed the cell's atoms again at its volume, to 0.003 eV/Å, and found its force constants by perturbation theory, at 500 eV and Γ. They were interpolated to 4×4×4 wavevectors, with the long-ranged forces of the Born charges. A mode's diffusivity sums its couplings to the others by the heat flux, and we gave that sum's delta function a Gaussian's standard deviation of 1.2 meV, which is four spacings of the lower half of the modes. The modes have Bose–Einstein statistics, and the structure is frozen at every temperature. Anharmonicity, the long free paths of sound waves, any electrons' heat and a film's interfaces are left out.", "known_error": "It usually reads low, and it failed its check on films. For about 55 bulk oxide glasses at room temperature, it gave a median 0.8 of the measured value, and 0.65 to 1.1 for eight in ten. About a quarter of those were measured as diffusivities, which we multiplied by our own heat capacities. For 19 oxide and nitride films the median was 0.8 too, but that range was 0.5 to 1.6, and it predicted the changes between one laboratory's films no better than assuming none. In–Zn and In–Ga–Zn oxides read 0.45 to 0.75, and no oxide of Hf or Zr could be checked. Other temperatures are nearly unchecked, and the cold values can be much lower still, as Si₃N₄'s was at 100 K.", "at_300_k_w_per_m_k": 0.816, "along_x_y_and_z_at_300_k_w_per_m_k": [0.797, 0.819, 0.831], "by_temperature_w_per_m_k": {"100 K": 0.363, "150 K": 0.523, "200 K": 0.651, "250 K": 0.746, "300 K": 0.816, "400 K": 0.904, "500 K": 0.954, "600 K": 0.985}}, "dielectric_response": {"method": "Perturbation theory in r²SCAN+rVV10 by our DFT code, on a shifted 2×2×2 mesh, with the ions' part from the harmonic modes at Γ. One soft mode can dominate that part in a cell.", "known_error": "These weren't themselves checked against measurements. In 356 oxide cells both constants were a median 2% above those of a method in VASP, whose static constant erred by about 25% against measured oxides. That one was 1.6 to 1.8 times too high for five of nine films with much La or Zr, and only 0.4 to 0.6 of the four highest measured constants, those of Nb₂O₅, SrTa₂O₆, LaLuO₃ and a bismuth borate.", "electronic_dielectric_constant": 4.06, "static_dielectric_constant": 18.0, "mean_born_charges_e": {"Al": 3.01, "Hf": 4.92, "O": -2.34, "Si": 3.56, "Zr": 4.94}}, "run_times": ["r²SCAN+rVV10 relaxation, perturbation theory with a field and Allen–Feldman sums in our DFT code (102 atoms): 702 s on 16 vCPUs (AMD EPYC)."]}